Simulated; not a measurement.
{"formula": "SnP2S6", "space_group": "R3", "property": "relaxed structure and ground state", "method": {"name": "RPBE", "program": "dft", "in_general": "The crystal is relaxed with density functional theory in a plane-wave PAW code, using RPBE, a GGA functional, with spin. DFT starts from a learned potential's guess (PET-MAD or PET-OMat) where that lies near the starting structure, and from the starting structure too where the guess goes far. A few collinear magnetic orders are tried wherever a moment survives, and the relaxation keeps the starting symmetry unless such an order lowers it. All this is at 0 K, for perfectly ordered crystals, without zero-point energy, spin–orbit coupling, a Hubbard U or long-range dispersion forces."}, "caution": "Some of these results are doubtful; see the notes after them.", "values": {"volume_Å3_per_atom": 31.38, "density_g_per_cm3": 2.19, "formation_energy_eV_per_atom": -0.243, "band_gap_eV": 1.26, "least_direct_gap_eV": 1.47, "magnetic_order": "none"}, "structure": {"cell": {"a": 6.261, "c": 24.957}, "sites": [["Sn", "3a", 0, 0, 0], ["P", "3a", 0, 0, 0.2881], ["P", "3a", 0, 0, 0.3785], ["S", "9b", 0.0336, 0.3389, 0.0684], ["S", "9b", 0.0337, 0.6948, 0.9315]], "relaxed_in": "RPBE", "starting_structure": "a calculated one from the Materials Project", "before_relaxation": {"space_group": "R3", "cell": {"a": 6.059, "c": 20.255}, "sites": [["Sn", "3a", 0, 0, 0], ["P", "3a", 0, 0, 0.2782], ["P", "3a", 0, 0, 0.3877], ["S", "9b", 0.0183, 0.3397, 0.0816], ["S", "9b", 0.0191, 0.6808, 0.9179]]}}, "notes_on_the_results": {"notes": ["Relaxed SnP₂S₆: space group R3, 9 atoms in the primitive cell, 31.38 Å³ per atom, 2.19 g/cm³", "Neighbours: Sn has 6 S at 2.65 Å [SnS₆ octahedron, angles 83 to 103°]. P1 has 3 S at 2.05 Å and 1 P at 2.26 Å. P2 has 3 S at 2.05 Å and 1 P at 2.26 Å. S1 has 1 P at 2.05 Å and 1 Sn at 2.65 Å (P–S–Sn 107°). S2 has 1 P at 2.05 Å and 1 Sn at 2.65 Å (P–S–Sn 107°).", "The strongest bonds, judged by their lengths, form layers, and the shortest contact between those is S–S at 5.29 Å.", "Formation energy: −0.243 eV per atom, from grey Sn (space group Fd-3m), black P (space group Cmce; measured enthalpies usually start from red P or else from white P, which lies higher) and orthorhombic S₈ (space group Fddd).", "Magnetism: no moments survive from a start with parallel spins.", "Band gap (RPBE): 1.26 eV, indirect, from a point near k = (0.35, 0.32, 0.04) to Γ. The least direct gap is 1.47 eV, at a point near k = (0.35, 0.32, 0.29). Here k is in the reciprocal axes of the conventional cell."], "on_the_method": {"caveats": ["Its layers, chains or molecules are all but unbound in this functional, so its volume probably depends on where the relaxation stopped."]}}, "run_times": {"this_calculation": ["RPBE single point (9 atoms, 50 k-points, spin-polarised): 5 s on 4 vCPUs (AMD EPYC).", "RPBE relaxation, 2 runs (9 atoms): 4 s (32 k-points, 2 steps) and 11 s (50 k-points, 11 steps) on 4 vCPUs (AMD EPYC).", "RPBE relaxation (9 atoms, 196 k-points, 2 steps): 18 s on 16 vCPUs (Intel Xeon).", "RPBE single point with band energies, 3 runs (9 atoms, 32 k-points): from 4 s (bands at 19 k-points) to 7 s (bands at 51 k-points) on 4 vCPUs (AMD EPYC), summing to 16 s.", "Together these used 7.2 vCPU-minutes."]}}